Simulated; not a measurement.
{"formula": "MgIn2F8", "space_group": "C2/m", "property": "lattice thermal conductivity", "of": {"temperature_K": 600}, "method": {"name": "the phonons' Boltzmann equation with three-phonon, four-phonon and isotope scattering, and wave-like tunnelling between branches, on forces from r²SCAN", "program": "The DFT code, phono3py 4.13 and FourPhonon 1.3, with our own scripts for the force constants", "known_error": "In our tests near 300 K, some in PBEsol, crystals that were too anharmonic for this method or had imaginary modes came out at 0.3 to 4 times the measured value."}, "notes": ["The crystal is taken as perfectly ordered, and any mixing of its elements on one kind of site, as in a solid solution, would usually lower the conductivity, and greatly if their masses differ widely.", "An element's sites are numbered in the order in which the structure lists them.", "Wavevectors q are in the reciprocal axes of the conventional cell.", "The remaining notes are on the crystal's structure and ground state.", "The gap of a halide in r²SCAN is typically 25 to 35% too narrow, by our tests."], "caution": "Some of these results are doubtful; see the notes after them.", "structure": {"cell": {"a": 8.786, "b": 6.647, "c": 4.844, "beta": 106.1}, "sites": [["Mg", "2a", 0, 0, 0], ["In", "4i", 0.3212, 0, 0.5779], ["F", "4i", 0.1472, 0, 0.7768], ["F", "4i", 0.4294, 0, 0.2357], ["F", "8j", 0.1439, 0.1943, 0.2746]], "relaxed_in": "r²SCAN", "starting_structure": "a calculated one from the Alexandria database"}, "values": {"conductivity_W_per_m_K": null}, "ground_state": {"method": "r²SCAN", "program": "dft", "energy_above_hull_meV_per_atom": 22, "magnetic_order": "none"}, "notes_on_the_results": {"notes": ["The conductivity isn't settled, since at 600 K the calculated widths of its phonons are on average 8.5% of their frequencies, and we trust this perturbation theory only up to 8%. The fitted force constants give no imaginary phonon.", "The solution itself came to 2.39 W/(m K), as a mean over directions. That and the figures below may be far off, and count as no values. In our tests, crystals that were too anharmonic mostly came out at 0.4 to 0.9 times their measured conductivities, but CuI at 4 times. The force constants were fitted to the forces in 128 randomly displaced supercells, with Born charges found by perturbation theory with r²SCAN.", "By direction, the solution came to 3.38 W/(m K) along a, 2.10 along b and 2.03 along c, and its principal values are 1.58, 2.10 and 3.48. The lowest lies 13° from the normal to a and b.", "The heat capacity is 3.20 MJ/(m³ K). In displacements as large as classical thermal motion's, the cubic forces are 27% of the harmonic ones. The strongest bonds set that figure, which says little of a loosely held atom. Over all the modes, most of which carry little heat, the phonons' widths are on average 8.5% of their frequencies. Four-phonon collisions make 18% of the scattering of those that carry the heat.", "Half of the heat is carried by phonons below 61 cm⁻¹, and nine tenths below 202, in a spectrum that reaches 685 and whose widest gap runs from 528 to 591. Half is carried by free paths of over 8.1 nm, in modes that hold 0.82% of the heat capacity. Half is carried by phonons that are faster than 2.9 km/s, and half by those that live longer than 2.5 ps. These medians follow whichever modes still carry the heat, so more scattering can raise them. Those figures are of the mean over directions. In the worst one, half of the heat is carried by modes that hold 0.86% of the heat capacity, and the carriers' velocities have a median component that way of 1.6 km/s, and their lifetimes a median of 1.8 ps. In the best, those are 0.44%, 2.7 km/s and 2.8 ps.", "By frequency, in steps of 50 cm⁻¹ from zero, the shares of the heat are 36, 40, 9, 5, 3, 2 and 1%, with 4% above 350. By branch, counted from the lowest at each wavevector, the first 6 carry 23, 29, 22, 5, 3 and 2%, and the other 27 together 17%.", "These are the 8 modes with the largest shares of the heat on this mesh of 770 wavevectors, each with its number of equivalent wavevectors, its frequency, speed and lifetime, and their joint share: branch 3 at q = (0, 0, 1/11), ×2, 26 cm⁻¹, 6.7 km/s, 10 ps, 3.2%; branch 3 at q = (1/5, 0, 0), ×2, 49 cm⁻¹, 6.8 km/s, 7.4 ps, 3.0%; branch 2 at q = (0, 1/7, 1/11), ×4, 30 cm⁻¹, 5.0 km/s, 7.4 ps, 2.5%; branch 3 at q = (1/5, 1/7, −1/11), ×4, 68 cm⁻¹, 6.5 km/s, 3.5 ps, 2.1%; branch 2 at q = (1/5, 1/7, −1/11), ×4, 47 cm⁻¹, 5.0 km/s, 5.2 ps, 1.9%; branch 3 at q = (0, 1/7, 0), ×2, 45 cm⁻¹, 6.0 km/s, 5.8 ps, 1.8%; branch 3 at q = (1/5, 0, −1/11), ×2, 66 cm⁻¹, 7.0 km/s, 4.2 ps, 1.8%; branch 3 at q = (0, 1/7, 1/11), ×4, 50 cm⁻¹, 5.5 km/s, 3.9 ps, 1.6%. The modes nearest Γ also stand for the longer waves that the mesh misses, so their shares, and those of the lowest frequencies, depend on the mesh. The four-phonon rates are sampled at random, so the lifetime and share of a mode that is scattered mostly that way can be far off.", "It would be 19% higher without four-phonon scattering, the same with one isotope of each element, and 1% lower by relaxation times, which treat every collision as resisting the flow. Tunnelling between modes gives 26% of it, or 0.61 W/(m K), which is left out of the shares of the heat above. Our own correction for the longest sound waves, which phono3py's mesh samples poorly, gives 10% of the conductivity. In grains of 100 nm, whose walls scatter every phonon, it is 2.13 W/(m K), or 89% as much. That includes 0.61 W/(m K) of tunnelling, which was calculated again with the walls' scattering added to the modes' widths. Of the heat in those grains, tunnelling aside, half is carried below 67 cm⁻¹ and nine tenths below 221, and the lowest three branches carry 69%. With tunnelling, the conductivity within such a grain is 2.97 W/(m K) along a, 1.89 along b and 1.83 along c. Tunnelling isn't calculated again for the mean values without four-phonon scattering and with one isotope of each element, but is held at 0.61 W/(m K).", "By the fitted force constants, the lowest optical mode at Γ is 93 cm⁻¹, with 99% of its kinetic energy on F (52% on F1 and 47% on F3); and the lowest mode of the waves that double the cell, at q = (0, 0, 1/2), is 24 cm⁻¹, with 99% of its kinetic energy on F (53% on F1 and 41% on F3). Under 40 cm⁻¹ the fit can be off by tens of cm⁻¹, and can hide a weak instability. A mode can be low because its atoms are heavy, so these shares needn't show which atom is held most loosely.", "At 600 K its phonons are strongly damped. Heat then also shifts their frequencies, which is left out, and can change the value by a third or more.", "A separate calculation of its harmonic spectrum, by frozen waves, found no imaginary mode at its own wavevectors."]}, "run_times": {"this_property": ["Drawing of randomly displaced supercells: 2 s on 4 vCPUs (Intel Xeon).", "r²SCAN single point, 40 runs: from 7 s (33 atoms, 24 k-points) to 16 s (44 atoms, 12 k-points) on 16 vCPUs (AMD EPYC), summing to 6.7 min.", "r²SCAN single point, 92 runs: from 8 s (33 atoms, 6 k-points) to 24 s (44 atoms, 9 k-points) on 4 vCPUs (AMD EPYC), summing to 24 min.", "r²SCAN DFPT permittivity and Born charges with their ground state (11 atoms, 64 k-points, further k-points of its own for the field's response): 18 s on 16 vCPUs (AMD EPYC).", "phono3py and FourPhonon, phonon Boltzmann transport with three-phonon scattering and randomly sampled four-phonon processes, after a fit of force constants to given forces (11 atoms, 770 three-phonon q-points): 5.1 min on 16 vCPUs (AMD EPYC).", "Together these used 4.8 vCPU-hours."]}}